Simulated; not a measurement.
{"formula": "Na3GaB4O9", "space_group": "P2_1/m", "property": "surface energy and band edges", "of": {"face": "(1 2 0)", "termination": "O, with O at 0.51 Å, Na at 0.63 Å and B at 0.91 Å beneath it as cut"}, "method": {"name": "r²SCAN on a slab, with HSE06 for the band edges that are marked so", "program": "dft", "known_error": "In our tests on ten faces, ionisation energies were on average 0.4 eV off in HSE06 and 0.8 in r²SCAN, and up to 1.1 and 1.7 too low (MgO), and seven faces' affinities 0.3 and 0.4 eV off on average, and up to 0.9 and 1.2; the surface energy is untested."}, "notes": ["The band edges are the crystal's own, and leave out the face's states in the gap.", "The cut isn't flat, but goes round some atoms.", "The cut breaks 11.7 Na–O (2.29 to 2.58 Å), 3.9 B–O (1.51 to 1.53 Å) and 2.0 Ga–O (1.86 Å) bonds per nm², for the two new faces together.", "The slab is bare and stoichiometric. A learned potential (PET-OMat) chose its cut and starting positions, from which r²SCAN relaxed it, with its middle held. A reconstruction may have been missed.", "The remaining notes are on the crystal's structure and ground state.", "The gap in r²SCAN is typically 20 to 30% too narrow, by our tests."], "caution": "Some of these results are doubtful; see the notes after them.", "structure": {"cell": {"a": 6.216, "b": 8.688, "c": 6.794, "beta": 99.28}, "sites": [["Na", "2e", 0.0767, 0.25, 0.0045], ["Na", "4f", 0.2477, 0.5332, 0.3231], ["Ga", "2e", 0.2925, 0.25, 0.6343], ["B", "2e", 0.484, 0.25, 0.2798], ["B", "2e", 0.6229, 0.25, 0.9719], ["B", "4f", 0.2541, 0.5446, 0.7804], ["O", "2e", 0.2824, 0.25, 0.3635], ["O", "2e", 0.4335, 0.25, 0.0656], ["O", "2e", 0.576, 0.25, 0.7586], ["O", "4f", 0.137, 0.0867, 0.72], ["O", "4f", 0.2346, 0.6106, 0.9602], ["O", "4f", 0.3839, 0.6081, 0.6553]], "relaxed_in": "r²SCAN", "starting_structure": "a measured one from the Crystallography Open Database", "slab": {"atoms": 170, "thickness_A": 17.7, "surface_cell": {"a": 6.79, "b": 15.17, "gamma": 82.4}}}, "values": {"surface_energy_J_per_m2": 0.99, "ionisation_energy_eV": 6.98, "electron_affinity_eV": 1.8, "ionisation_energy_hse06_eV": 7.82, "electron_affinity_hse06_eV": 1.45, "gap_at_face_eV": 3.06, "filled_surface_states_above_valence_top_eV": 1.65, "empty_surface_states_below_conduction_bottom_eV": 0.47, "tensile_surface_stress_averaged_over_directions_N_per_m": -0.4, "outer_atoms_move_out_from_slab_middle_A": {"O": -0.77}}, "ground_state": {"method": "r²SCAN", "program": "dft", "energy_above_hull_meV_per_atom": 0, "magnetic_order": "none"}, "notes_on_the_results": {"notes": ["The face's states suggest that broken B–O bonds are left dangling, and a face that rebonds can have a far lower energy and other band edges."]}, "run_times": {"this_property": ["The learned potential PET-OMat, first guess at the structure, which DFT may not use (34 atoms): 16 s on 4 vCPUs (AMD EPYC).", "The learned potential PET-OMat, screening and relaxations of candidate slabs, 4 runs: from 4.3 min (at most 128 atoms, 1 face) to 15 min (at most 128 atoms, 11 faces) on 16 vCPUs (AMD EPYC), summing to 34 min.", "r²SCAN relaxation in a fixed cell, 6 runs (6 k-points, cell with vacuum): from 27 s (68 atoms, 5 steps) to 3.1 min (170 atoms, 10 steps) on 16 vCPUs (Intel Xeon), summing to 6.7 min.", "r²SCAN single point, 9 runs: from 9 s (34 atoms, 48 k-points) to 67 s (170 atoms, 6 k-points, cell with vacuum) on 16 vCPUs (Intel Xeon), summing to 4.8 min.", "r²SCAN single point, 3 runs: from 32 s (68 atoms, 4 k-points, cell with vacuum) to 51 s (34 atoms, 42 k-points) on 4 vCPUs (Intel Xeon), summing to 2.0 min.", "r²SCAN single point with band energies, 3 runs (cell with vacuum): from 54 s (102 atoms, 12 k-points, bands at 16 k-points) to 2.8 min (170 atoms, 6 k-points, bands at 17 k-points) on 16 vCPUs (Intel Xeon), summing to 4.7 min.", "r²SCAN single point with band energies, 2 runs (34 atoms, bands at 1 k-point): 21 s (24 k-points) and 27 s (20 k-points) on 4 vCPUs (Intel Xeon).", "HSE06 single point, 4 runs: from 23 s (34 atoms, 20 k-points) to 2.3 min (102 atoms, 2 k-points, cell with vacuum) on 16 vCPUs (Intel Xeon), summing to 4.8 min.", "Together these used 15 vCPU-hours.", "These runs were for 3 cuts of its faces together."]}}